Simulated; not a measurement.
{"formula": "K2MnF6", "space_group": "P6_3mc", "property": "spontaneous polarisation and its reversal", "method": {"name": "r²SCAN+U (U = 1.7 eV on Mn), with a search for a non-polar structure from which the Berry phase could be followed, at 0 K", "program": "The DFT code, with our own scripts for that search", "known_error": "The error of these figures isn't known, since our tests against measurement counted no such run."}, "notes": ["Of three far references that were found, DFT was given only the one that a learned potential, PET-OMat, chose after relaxing each itself. No value here is the potential's.", "References were sought only in the crystal's primitive cell. An antipolar order that needs a larger cell wasn't tried, and could lie far lower, even below the crystal.", "The remaining notes are on the crystal's structure and ground state.", "In our tests on five chlorides and bromides, the gap in r²SCAN with a U was up to 1.5 eV too narrow. We have tested no fluoride, whose gap may be several eV too narrow.", "r²SCAN+U can choose the wrong magnetic order, or give one to a crystal that really has none."], "caution": "Some of these results are doubtful; see the notes after them.", "structure": {"cell": {"a": 5.679, "c": 9.236}, "sites": [["K", "2a", 0, 0, 0], ["K", "2b", "1/3", "2/3", 0.2271], ["Mn", "2b", "1/3", "2/3", 0.8443], ["F", "6c", 0.1794, 0.8206, 0.7362], ["F", "6c", 0.4825, 0.5175, 0.9592]], "relaxed_in": "r²SCAN+U (U = 1.7 eV on Mn)", "starting_structure": "a calculated one from the Materials Project"}, "values": {"spontaneous_polarisation_μC_per_cm2": null, "switching_barrier_upper_bound_meV_per_atom": null, "polar_well_depth_upper_bound_meV_per_atom": null, "ideal_switching_field_upper_bound_MV_per_cm": null}, "ground_state": {"method": "r²SCAN+U", "program": "dft", "energy_above_hull_meV_per_atom": 0, "magnetic_order": "ferromagnetic", "kind_of_order_is_decided_in_this_method": false}, "notes_on_the_results": {"notes": ["Those differ slightly, which adds to the error of any difference between the runs, and can by itself fail a check.", "No polarisation or barrier is given. The reference is a non-polar structure halfway to the reversed crystal, but it came out with no gap, or one under 0.15 eV, which in a magnet may be a failing of the calculation. Each atom is taken straight to a nearby place of its kind in the reversed copy, so routes on which a group turns far, and most on which layers slide, aren't tried.", "Relaxed with its symmetry held, the reference has space group P6_3/mmc, and came out 613 meV per atom above the crystal.", "With its own axes and origin, it has a = 5.898 Å and c = 8.174 Å, with K at 2a (0, 0, 0), K at 2c (1/3, 2/3, 0.25), Mn at 2d (1/3, 2/3, 0.75), F at 6g (0.5, 0, 0) and F at 6h (0.8406, 0.6812, 0.25).", "The reference lies so high that it says little of how firmly the crystal is polar, and no depth is given for the polar well.", "The search went on to far references, which take a large shear, or a shift of over 1.2 Å for some atom or 0.56 Å as a root mean square. Their paths' values are printed only for comparison, since a real crystal may well not switch by so long a route.", "A far one, in space group P-31c, lies 44.3 meV per atom above the crystal. Its unrelaxed path's barrier is 44.3 meV per atom, and it carries 25.4 μC/cm².", "The remaining notes are on the crystal's structure and ground state.", "The magnetic order is undecided, since the lowest states are too close to rank with confidence.", "The gap depends on the order: in r²SCAN+U and on the same k-points, another state, with opposed spins and no net moment, has a gap that is 0.07 eV wider."]}, "run_times": {"this_property": ["r²SCAN+U relaxation, 2 runs (18 atoms, spin-polarised): 43 s (245 k-points, 3 steps) and 91 s (48 k-points, 11 steps) on 16 vCPUs (AMD EPYC).", "r²SCAN+U single point (18 atoms, 486 k-points, spin-polarised): 40 s on 16 vCPUs (AMD EPYC).", "The learned potential PET-OMat, screening of polarisation-switching paths (18 atoms, 3 paths): 29 s on 4 vCPUs (AMD EPYC).", "r²SCAN+U relaxation, 2 runs (18 atoms, 48 k-points, spin-polarised): 11 s (2 steps) and 15 s (8 steps) on 16 vCPUs (AMD EPYC).", "r²SCAN+U single point (18 atoms, 180 k-points, spin-polarised): 13 s on 16 vCPUs (AMD EPYC).", "r²SCAN+U single point with band energies, 3 runs (18 atoms, 180 k-points, spin-polarised): from 16 s (bands at 14 k-points) to 23 s (bands at 52 k-points) on 16 vCPUs (AMD EPYC), summing to 58 s.", "r²SCAN+U single point with Berry-phase polarisation, 11 runs (18 atoms, 75 k-points, spin-polarised): 20 to 29 s each on 4 vCPUs (AMD EPYC), summing to 4.6 min.", "Together these used 93 vCPU-minutes."]}}